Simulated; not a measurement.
{"fragment": "CH3CH2O", "formula": "C2H5O", "face": "Pt(111)", "about": "Part of a network of reactions for the thermal atomic layer deposition of Pt on itself. The slab was cut from the crystal at rev-vdW-DF2's lattice (a = 3.954 Å), and is 6.8 Å thick, with its lowest 50% of atoms held. In rev-vdW-DF2's tests of this slab with Cl, CO and an adatom, a finer k-mesh than the energies' moved an energy of adsorption by up to 0.02 eV (1.5%), a wider cell (where the site was the same) by 0.03 eV (1.7%), and more held layers by 0.04 eV (2.7%), where the percentages are of those energies' mean size.", "method": "Plane-wave PAW DFT. rev-vdW-DF2 made the structures and vibrations, from starts that learned potentials proposed, and r²SCAN+rVV10, optB88-vdW and RPBE are single points on those structures. optB88-vdW is close kin to rev-vdW-DF2, so their agreement shows little, and RPBE has no dispersion, so it binds large fragments too weakly. A star marks what is adsorbed. Each fragment is alone in its cell on a clean face, where a film that grows is crowded and rough. Energies are electronic, with no zero-point energy unless they say so. The slab is Pt76, with its lowest 38 atoms held, in a cell of 1.29 nm² by 25 Å, with a dipole correction. Its k-mesh is 2×2 shifted for structures and 3×3 shifted for energies, which are extrapolated from a Gaussian smearing of 0.2 eV. Each energy had a search for lower electronic states. rev-vdW-DF2's also tested for a magnet, and the other methods have spin only where it found one. Free molecules and solids were relaxed in rev-vdW-DF2 too, in cells and meshes of their own, and each method has one cutoff for them and the slab. Atoms count as bonded within 1.22 times the sum of their covalent radii plus 0.1 Å, and hollows of different stacking aren't told apart. Wavenumbers are with the slab held still, so by the reduced mass the stretch of a bond to one of its atoms is too low, by up to about half where that atom is much the lighter.", "search": "The learned potential PET-MAD relaxed 112 starts, which were made by docking it at random sites. It then tried 64 changes to the lowest. Another learned potential relaxed 144 more starts. DFT relaxed 5 of the proposed structures.", "known_errors": ["Against 9 binding energies of H, O and small molecules on Ru, Rh and Ir, derived from measurements, the mean absolute error was 0.33 eV (29% of the mean size) in rev-vdW-DF2, 0.49 (43%) in r²SCAN+rVV10, 0.33 (29%) in optB88-vdW and 0.29 (25%) in RPBE. In rev-vdW-DF2, all of them were too strong. RPBE's error is mostly that of NH₃ and two alkanes, which it binds too weakly or not at all. In rev-vdW-DF2, 7 differences between them of over 0.2 eV (0.61 on average) were 25% off, and 100% had the right sign. So rev-vdW-DF2 missed our pass mark (0.2 eV and 25%, with differences under 50% off and 85% right in sign). Trends between faces are barely tested. No measured case had a halogen, a precursor or a large ligand, or was on Mo or a compound.", "A random 75 early fragments were searched again, about three times as hard and from another seed. In rev-vdW-DF2 that found a state over 0.1 eV lower (3% of a mean formation energy) in 6 of them, by at most 0.8 eV. The larger ones among them had had about 50 to 65 starts on PET-MAD, where later ones have 112."], "first_starts_that_became_something_else_on_PET-MAD": {"CH3CHO* + H*": 8, "HCHO* + CH3*": 3, "CH3CO* + 2 H*": 2}, "formation_energy_eV": {"reaction": "2 CH4(g) + H2O(g) → CH3CH2O* + 2.5 H2(g)", "rev-vdW-DF2": 1.89, "r²SCAN+rVV10": 1.8, "optB88-vdW": 1.84, "RPBE": 3.15, "range": "1.35 eV, 62% of their mean size (0.09 eV without RPBE)", "signs": "agree"}, "in_rev-vdW-DF2": {"bonded": "O to 3 Pt", "bonds_to_the_slab_Å": {"O8–Pt(s)": [2.17, 2.19, 2.2]}, "own_bonds_Å": {"C1–H2": 1.1, "C1–H3": 1.1, "C1–H4": 1.1, "C1–C5": 1.51, "C5–H6": 1.1, "C5–H7": 1.1, "C5–O8": 1.46}, "bader_charge_e": -0.33, "bader_charges_e": {"C1": 0.02, "H2": 0.02, "H3": 0.02, "H4": 0.02, "C5": 0.44, "H6": 0.04, "H7": 0.04, "O8": -0.91}, "work_function_eV": {"clean": 5.95, "with_it": 5.29}, "d_band_centre_of_the_bonded_atoms_when_clean_eV": -2.18, "largest_move_of_a_slab_atom_Å": 0.16, "wavenumbers_cm-1": "52 76 103 188 230 257 332 496 792 828 976 1067 1116 1243 1320 1355 1422 1425 1442 2933 2938 2980 3010 3013", "poses_and_their_eV_above_it_on_the_structures_mesh": [["O to 3 Pt", 0.0], ["O to 2 Pt", 0.08], ["O to 1 Pt", 0.12]], "structure_Å": "C1 0.00 0.00 3.28; H2 -0.58 0.87 2.95; H3 -0.01 -0.03 4.38; H4 1.04 0.12 2.94; C5 -0.59 -1.28 2.73; H6 -1.64 -1.41 3.03; H7 -0.01 -2.16 3.02; O8 -0.59 -1.25 1.27; Pt(s) -1.29 -2.86 -0.01; Pt(s) -1.64 0.18 -0.01; Pt(s) 1.17 -1.04 -0.02"}, "run_times": ["a search for a fragment's poses with the learned potential PET-MAD (84 atoms): 516 s on 16 vCPUs (AMD EPYC).", "relaxations with a learned potential, and not DFT (84 atoms): 28 s on one shared H100.", "rev-vdW-DF2 relaxation of a slab, 6 runs (76 to 84 atoms): 85 to 360 s each on 16 vCPUs (AMD EPYC, Intel Xeon).", "rev-vdW-DF2 single point on a slab, with a search for lower electronic states, 4 runs (76 to 84 atoms): 26 to 573 s each on 16 vCPUs (AMD EPYC).", "r²SCAN+rVV10 single point on a slab, with a search for lower electronic states, 2 runs (76 to 84 atoms): 201 to 496 s each on 16 vCPUs (AMD EPYC, Intel Xeon).", "optB88-vdW single point on a slab, with a search for lower electronic states, 2 runs (76 to 84 atoms): 97 to 106 s each on 16 vCPUs (AMD EPYC).", "RPBE single point on a slab, with a search for lower electronic states, 2 runs (76 to 84 atoms): 88 to 154 s each on 16 vCPUs (Intel Xeon).", "rev-vdW-DF2 force constants of an adsorbate by finite differences in the DFT code, 2 runs (84 atoms): 740 to 1,014 s each on 16 vCPUs (Intel Xeon)."]}